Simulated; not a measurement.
{"material": "amorphous Si₈₄Zr₁₆ oxynitride with 7% N", "family": "silicate glasses and oxynitrides", "design": {"base": "Si", "second": "Zr", "second_percent": 16, "third": null, "third_percent": 0, "fourth": null, "fourth_percent": 0, "nitrogen": 7}, "nominal_atomic_percent": {"N": 4.61, "O": 61.29, "Si": 28.65, "Zr": 5.46}, "method": "One cell of this glass, which learned potentials quenched from the melt and DFT then relaxed. One cell's values scatter about the glass's. Springs kept the hot anions from pairing. So fast a quench leaves more disorder than a real glass has, and the composition may really crystallise or unmix. VASP then calculated the cells in r²SCAN+rVV10 at one k-point, without spin. A cell counts as relaxed if no force is over 0.15 eV/Å. A learned potential proposes how the ions follow a strain or a field, and directions in which it slides are pinned. That can leave one cell's modulus a fifth too high. The moduli are Voigt's averages, an upper bound. Neighbours are counted within 1.32 times the cation's usual distance to its three nearest anions, and their means are over the cations. The mean bond length averages each kind of bond's median. The formation energy is from the elements' crystals and molecules, whose runs had their own cutoff and k-meshes, with no correction. The electrons' responses are plain r²SCAN's. The spectrum is of independent electrons on a finer mesh, with the empty bands raised by HSE06's shift. Tauc's line is fitted where α is 30,000 to 200,000 per cm, and no gap is given where it ends well below the cells' lowest transitions. The index is at 633 nm, from ε∞ in a finite field, with that spectrum's dispersion.", "check_against_measurements": {"summary": "Against measurements on dense films and bulk glasses of oxides and oxynitrides, this method's mean error, and its root-mean-square error in a change, were: density 1% low and 5% (45 cases); Young's modulus 18% low and 21% (29 cases); index 1% high and 3% (34 cases); dielectric constant κ 3% low and 37% (76 cases); Tauc gap 13% low and 23% (31 cases, and 1 with no value). Over amorphous materials of all sorts, they were 1% high and 2% for 50 bond lengths, and 1% high and 13% for 53 coordination numbers. No formation energy or thermal conductivity was compared.", "properties": {"density": {"bar": "met", "least_change_taken_as_resolved": "12%"}, "Young's modulus": {"bar": "missed, with an error in a change of 21% (23% among films), against a bar of 11% and 64% for predicting no change", "least_change_taken_as_resolved": "26%"}, "refractive index": {"bar": "missed, with an error in a change of 4.1% among films, against a bar of 3.5% and 19% for predicting no change", "least_change_taken_as_resolved": "7%"}, "dielectric constant κ": {"bar": "missed, with an error in a change of 37% (45% among films), against a bar of 15% and 90% for predicting no change", "least_change_taken_as_resolved": "57%"}, "Tauc gap": {"bar": "missed, with an error in a change of 23%, against a bar of 9% and 39% for predicting no change", "least_change_taken_as_resolved": "26%"}, "mean bond length": {"bar": "missed, with an error in a change of 2.7% among films, against a bar of 2% and 22% for predicting no change", "least_change_taken_as_resolved": "4%"}, "mean coordination number": {"bar": "missed, with an error in a change of 13% (15% among films), against a bar of 10% and 69% for predicting no change", "least_change_taken_as_resolved": "17%"}}}, "atoms_in_the_cell": {"N": 4, "O": 60, "Si": 28, "Zr": 5}, "density_g_per_cm3": 2.575, "youngs_modulus_gpa": 71.324, "mean_coordination": 4.212, "mean_bond_length_angstrom": 1.705, "formation_energy_ev_per_atom": -2.909, "static_dielectric_constant": 4.938, "refractive_index": 1.564, "tauc_gap_ev": 5.683, "bulk_modulus_gpa": 39.686, "shear_modulus_gpa": 29.707, "electronic_dielectric_constant": 2.406, "hse06_gap_between_levels_at_gamma_ev": 4.095, "failures": [], "structure_from_the_learned_potential": {"cubic_cell_side_angstrom": 11.353, "positions_angstrom": {"N": [[9.454, 0.604, 8.286], [10.893, 7.858, 10.048], [8.032, 8.911, 5.091], [1.024, 4.845, 5.245]], "O": [[3.533, 8.613, 2.742], [0.141, 10.165, 8.591], [10.165, 6.269, 8.025], [2.387, 6.114, 3.472], [0.975, 7.668, 7.663], [9.271, 3.429, 9.454], [1.335, 7.699, 5.139], [7.39, 2.275, 7.938], [1.157, 5.813, 9.458], [9.967, 4.244, 6.379], [8.789, 7.483, 0.333], [2.723, 0.088, 8.332], [7.888, 4.914, 7.792], [8.687, 6.236, 5.653], [10.067, 10.212, 6.337], [9.194, 11.216, 4.157], [3.596, 2.581, 3.888], [6.097, 0.309, 11.317], [10.242, 10.388, 1.814], [6.178, 7.21, 6.101], [8.464, 3.936, 3.336], [6.993, 11.184, 8.829], [7.128, 6.727, 3.677], [2.774, 0.61, 5.487], [7.735, 0.107, 6.273], [11.282, 3.759, 2.39], [6.996, 2.508, 1.395], [6.376, 7.64, 1.246], [10.907, 6.327, 3.669], [3.356, 10.352, 0.631], [2.486, 3.062, 6.429], [0.741, 10.056, 11.156], [10.843, 2.668, 4.638], [5.176, 5.976, 8.17], [7.108, 9.28, 10.675], [11.221, 8.154, 1.338], [10.172, 1.48, 2.35], [3.512, 7.488, 6.741], [0.313, 3.209, 8.434], [6.564, 4.108, 9.706], [0.594, 0.683, 6.868], [1.427, 10.053, 2.384], [3.563, 11.319, 3.092], [1.368, 1.472, 3.275], [0.117, 3.636, 11.058], [7.911, 0.142, 1.875], [8.396, 1.251, 10.861], [9.097, 3.927, 0.852], [4.436, 5.483, 10.521], [10.839, 5.834, 0.701], [4.837, 10.076, 9.631], [2.736, 8.308, 9.753], [4.474, 5.273, 5.726], [6.785, 6.714, 10.137], [10.906, 1.383, 10.254], [6.829, 5.089, 1.64], [4.717, 6.247, 2.657], [2.609, 6.844, 1.019], [2.079, 9.734, 6.5], [9.661, 10.329, 10.424]], "Si": [[10.702, 11.106, 7.484], [8.666, 10.34, 5.441], [10.661, 4.269, 0.927], [10.378, 7.297, 0.268], [0.137, 6.855, 8.761], [11.324, 2.248, 3.148], [2.861, 1.147, 3.951], [0.252, 9.704, 1.382], [5.774, 5.551, 9.62], [3.049, 10.081, 2.179], [7.48, 7.416, 5.127], [7.798, 3.609, 8.767], [4.853, 6.519, 6.681], [11.009, 9.543, 9.995], [7.816, 3.837, 1.845], [9.342, 0.095, 2.603], [1.007, 6.312, 4.39], [7.257, 7.788, 11.249], [9.167, 5.497, 7.041], [6.293, 6.447, 2.343], [6.268, 10.547, 10.119], [2.028, 8.136, 6.534], [2.152, 11.314, 6.837], [3.323, 7.028, 2.445], [7.307, 1.075, 0.709], [9.55, 0.543, 10.003], [10.818, 2.94, 9.749], [7.822, 0.708, 7.754]], "Zr": [[10.006, 4.675, 4.347], [0.551, 3.141, 6.491], [2.965, 10.225, 10.008], [2.752, 6.504, 10.46], [3.063, 4.205, 4.939]]}}, "structure_relaxed_by_dft": {"cubic_cell_side_angstrom": 11.335, "positions_angstrom": {"N": [[9.444, 0.6, 8.269], [10.897, 7.838, 10.038], [7.999, 8.908, 5.033], [0.996, 4.842, 5.215]], "O": [[3.545, 8.6, 2.746], [0.143, 10.139, 8.568], [10.144, 6.258, 8.021], [2.366, 6.117, 3.459], [0.975, 7.652, 7.646], [9.267, 3.422, 9.443], [1.342, 7.693, 5.132], [7.382, 2.27, 7.925], [1.155, 5.779, 9.43], [9.945, 4.234, 6.37], [8.786, 7.466, 0.347], [2.712, 0.12, 8.328], [7.872, 4.906, 7.78], [8.673, 6.244, 5.649], [10.04, 10.175, 6.324], [9.197, 11.211, 4.152], [3.589, 2.591, 3.864], [6.07, 0.313, 11.287], [10.236, 10.388, 1.802], [6.181, 7.208, 6.122], [8.444, 3.925, 3.337], [6.987, 11.162, 8.814], [7.094, 6.692, 3.689], [2.768, 0.626, 5.479], [7.721, 0.102, 6.255], [11.269, 3.758, 2.402], [6.982, 2.5, 1.39], [6.368, 7.634, 1.256], [10.87, 6.339, 3.657], [3.367, 10.326, 0.627], [2.479, 3.076, 6.397], [0.749, 10.045, 11.135], [10.806, 2.647, 4.643], [5.157, 5.967, 8.183], [7.101, 9.272, 10.671], [11.211, 8.149, 1.341], [10.137, 1.492, 2.338], [3.519, 7.491, 6.741], [0.331, 3.192, 8.42], [6.559, 4.098, 9.707], [0.585, 0.674, 6.844], [1.438, 10.036, 2.385], [3.567, 11.306, 3.093], [1.359, 1.466, 3.271], [0.125, 3.611, 11.053], [7.888, 0.128, 1.868], [8.386, 1.242, 10.847], [9.086, 3.928, 0.853], [4.446, 5.493, 10.549], [10.844, 5.821, 0.701], [4.827, 10.036, 9.594], [2.72, 8.293, 9.729], [4.467, 5.27, 5.733], [6.796, 6.706, 10.126], [10.901, 1.363, 10.238], [6.815, 5.083, 1.628], [4.697, 6.223, 2.648], [2.592, 6.855, 1.011], [2.087, 9.729, 6.503], [9.647, 10.299, 10.406]], "Si": [[10.682, 11.078, 7.462], [8.649, 10.32, 5.418], [10.652, 4.259, 0.931], [10.376, 7.283, 0.273], [0.141, 6.839, 8.747], [11.294, 2.242, 3.152], [2.857, 1.154, 3.942], [0.262, 9.698, 1.381], [5.774, 5.544, 9.63], [3.061, 10.065, 2.18], [7.466, 7.406, 5.121], [7.79, 3.602, 8.759], [4.85, 6.514, 6.689], [11.0, 9.522, 9.977], [7.801, 3.829, 1.844], [9.322, 0.097, 2.594], [0.988, 6.316, 4.377], [7.257, 7.78, 11.244], [9.15, 5.492, 7.029], [6.274, 6.431, 2.343], [6.252, 10.524, 10.097], [2.033, 8.131, 6.529], [2.15, 11.311, 6.828], [3.31, 7.018, 2.439], [7.286, 1.067, 0.704], [9.538, 0.532, 9.987], [10.814, 2.925, 9.734], [7.812, 0.702, 7.736]], "Zr": [[9.988, 4.679, 4.338], [0.542, 3.136, 6.472], [2.958, 10.214, 9.99], [2.743, 6.483, 10.439], [3.059, 4.216, 4.913]]}}, "run_times": ["melt and quench on the learned potential PET-MAD-S 1.6 (with VASP's single points, to correct its pressure), 6 runs (97 to 105 atoms): 2,674 to 5,400 s each on 4 vCPUs (AMD EPYC, Intel Xeon).", "r²SCAN+rVV10 relaxation in VASP, 6 runs (97 to 105 atoms): 211 to 771 s each on 16 vCPUs (AMD EPYC, Intel Xeon).", "r²SCAN response to a field in VASP, 4 runs (97 to 102 atoms): 866 to 2,242 s each on 16 vCPUs (AMD EPYC).", "r²SCAN response to a field in VASP (again, by damped steps, as the Born charges had missed their sum rule), 3 runs (97 atoms): 1,532 to 2,454 s each on 16 vCPUs (AMD EPYC, Intel Xeon).", "r²SCAN+rVV10 force constants in VASP, 4 runs (97 to 102 atoms): 476 to 696 s each on 16 vCPUs (AMD EPYC).", "r²SCAN+rVV10 elastic constants in VASP, 6 runs (97 to 105 atoms): 526 to 1,391 s each on 16 vCPUs (AMD EPYC, Intel Xeon).", "HSE06 levels in VASP, 4 runs (97 to 102 atoms): 143 to 229 s each on 16 vCPUs (AMD EPYC, Intel Xeon).", "r²SCAN optical spectrum in VASP, 4 runs (97 to 102 atoms): 311 to 644 s each on 16 vCPUs (AMD EPYC)."]}